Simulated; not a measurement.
{"formula": "AgMnScCl6", "space_group": "P-31c", "property": "relaxed structure and formation energy", "method": {"name": "r²SCAN+U (U = 1.7 eV on Mn)", "program": "dft", "known_error": "On oxides and halides with a U in our tests, it missed measured formation enthalpies by 0.03 eV per atom and volumes by 1% on average. Its competing phases and elements may have used any of our builds. Put on one zero, their energies agreed within 0.13 meV per atom in nine of ten, but about one magnetic run in fifty ended in another state."}, "notes": ["A learned potential took the relaxation's first steps, and DFT finished it. No distortion of lower symmetry was looked for, except any that an order of spins or orbitals brings, so the crystal may be unstable against one.", "The hull is built from a list of measured and predicted phases of these elements, in the same method. Most of those were relaxed by a learned potential and then loosely by DFT, which in a few left the potential's cell as it was.", "The energies of the metals with a U, and of O₂, F₂ and Cl₂, each have a shift that is fitted to measured formation enthalpies.", "The formation energy is relative to fcc Ag, Mn's fitted energy, hcp Sc (ferromagnetic in r²SCAN, unlike the real metal; the moments lower that metal by about 40 meV per Sc atom) and Cl₂'s fitted energy.", "Our list of phases has no other structure of this formula, so none was compared.", "In our tests on five chlorides and bromides, the gap in r²SCAN with a U was up to 1.5 eV too narrow.", "r²SCAN+U can choose the wrong magnetic order, or give one to a crystal that really has none."], "structure": {"cell": {"a": 6.434, "c": 11.98}, "sites": [["Ag", "2b", 0, 0, 0], ["Mn", "2c", "1/3", "2/3", 0.25], ["Sc", "2d", "2/3", "1/3", 0.25], ["Cl", "12i", 0.0055, 0.3567, 0.6316]], "relaxed_in": "r²SCAN+U (U = 1.7 eV on Mn)", "before_relaxation": {"source": "a calculated one from the Alexandria database", "space_group": "P-31c", "cell": {"a": 6.456, "c": 12.164}, "sites": [["Ag", "2b", 0, 0, 0], ["Mn", "2c", "1/3", "2/3", 0.25], ["Sc", "2d", "2/3", "1/3", 0.25], ["Cl", "12i", 0.0034, 0.3575, 0.633]]}}, "values": {"formation_energy_eV_per_atom": -1.762, "energy_above_hull_meV_per_atom": 3, "band_gap_eV": 2.98, "gap_is_direct": true, "least_direct_gap_eV": 2.98, "density_g_per_cm3": 3.25, "volume_Å3_per_atom": 23.86, "magnetic_order": "antiferromagnetic", "kind_of_order_is_decided_in_this_method": true, "net_moment_μB_per_formula_unit": 0.0, "dimensions_of_bonding": 3, "is_polar": false, "nearest_neighbours_Å": {"Sc–Cl": 2.5, "Mn–Cl": 2.54, "Ag–Cl": 2.77}, "neighbours": {"Ag": "6 Cl at 2.77 Å [AgCl₆ octahedron]", "Mn": "6 Cl at 2.54 Å [MnCl₆ octahedron, angles 84 to 93°]", "Sc": "6 Cl at 2.50 Å [ScCl₆ octahedron, angles 86 to 92°]", "Cl": "1 Sc at 2.50 Å, 1 Mn at 2.54 Å and 1 Ag at 2.77 Å"}, "shortest_distances_of_other_pairs_Å": {"Mn–Sc": 3.71}, "lowest_mixture_of_other_formulas": [{"formula": "ScCl3", "space_group": "R-3", "share_of_atoms": 0.444, "formation_energy_eV_per_atom": -2.428, "structure_is_from": "the Materials Project"}, {"formula": "MnCl2", "space_group": "R-3m", "share_of_atoms": 0.333, "formation_energy_eV_per_atom": -1.637, "structure_is_from": "the Materials Project"}, {"formula": "AgCl", "space_group": "Fm-3m", "share_of_atoms": 0.222, "formation_energy_eV_per_atom": -0.63, "structure_is_from": "the Materials Project"}], "energy_above_that_mixture_meV_per_atom": 3}, "notes_on_the_results": {"notes": ["The lowest orders that were compared lie within 1 meV per magnetic atom of each other, so in this method the crystal would order only below about 10 K, if at all, unless other pairs of spins couple more strongly.", "Through its 6 Cl, Ag shares corners with 6 Mn and 6 Sc. Through its 6 Cl, Mn shares edges with 3 Sc, and corners with 6 Ag. Through its 6 Cl, Sc shares edges with 3 Mn, and corners with 6 Ag.", "Occupations of the d shells' natural orbitals, out of 1 for each spin, with U = 1.7 eV on Mn: Mn, majority 1.00 × 3, 0.99 × 2 and minority 0.09 × 2, 0.02 × 3.", "The band gap is direct, at a point near k = (0.33, 0.33, 0.37). Here k is in the reciprocal axes of the conventional cell."]}, "run_times": {"relaxation_and_ground_state": ["The learned potential PET-OMat, first guess at the structure, which DFT may not use (18 atoms): 6 s on 4 vCPUs (Intel Xeon).", "r²SCAN+U single point, 3 runs (18 atoms, 32 k-points, spin-polarised): from 21 s to 32 s (both of those: light settings) on 4 vCPUs (Intel Xeon), summing to 78 s.", "r²SCAN+U single point, 6 runs (spin-polarised): from 17 s to 35 s (both of those: 36 atoms, 16 k-points, light settings) on 16 vCPUs (Intel Xeon), summing to 2.5 min.", "r²SCAN+U relaxation (18 atoms, 32 k-points, spin-polarised, 5 steps): 14 s on 16 vCPUs (Intel Xeon).", "r²SCAN+U single point with band energies, 2 runs (18 atoms, 144 k-points, spin-polarised): 29 s (bands at 9 k-points) and 61 s (bands at 32 k-points) on 16 vCPUs (Intel Xeon).", "Together these used 73 vCPU-minutes."]}}